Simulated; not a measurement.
{"what": "The least recoil energy that knocks OSiF₂(OH) off a surface, as in sputtering and in the ion step of plasma atomic layer etching", "surface": "a rearranged form of amorphous SiO₂ with free OH, then modified (added HF: 8 in the cell, or 5.5 per nm²)", "kick": "It's given to the group OSiF₂(OH), led by its O, along the outward normal. All its atoms get the same velocity, whereas a real collision usually hits one. Of a recoil of the O alone, only 16% would be the motion of the group as a whole, so its threshold could be quite different.", "series": "Other records change the material, its ending, the modifier, its coverage, the kicked atoms or the angle.", "method": "Born–Oppenheimer molecular dynamics in plane-wave PAW DFT, with r²SCAN in VASP, a cutoff of 400 eV and no dipole correction. It has Γ alone, Gaussian smearing of 0.08 eV, whose free energy it follows, and the PAW files F, H, O and Si.", "search": "The kicked atoms are given one common velocity, and the rest start still, at 0 K. Velocity Verlet moves them on VASP's forces, with no thermostat and a time step that keeps each move under about 0.1 Å. As bonds stretch, the electrons are solved again from spin-polarised starts, and a lower state is taken. A trial near the threshold then goes back to about where that state became the lower. The energy that it still gains is added to the outward motion of the kicked atoms and their ligands. A trial ends once the leading atom has turned back, or has come clear, with whatever it carries, by 2.5 Å more than the covalent radii's sum and at least 4 Å, or by 0.8 Å less once it's over the whole slab and pulled by under 0.2 eV/Å. One that does neither in 1.6 ps or 700 steps, or that nears the slab's next image, counts as not leaving. One that is clear counts as leaving if it has energy to spare. That is its kinetic energy along the normal, less the binding that remains and the numerical drift of the total energy, of which a hot molecule, or one with atoms that weren't kicked, is charged only its rise's share. The binding comes from the slab and the fragment calculated apart, each neutral and as it stands. Kicks are tried until one that takes it off and one that doesn't lie within 6%. That assumes that a stronger kick never does less, which can fail where the atom runs into others or can take them with it. Where that seemed likely, a weaker kick was tried too.", "limits": "This is one site and one direction, and counts only the first flight. What leaves is taken to be neutral, and the electrons stay in their lowest state that was found. Their total spin is free to change, which a real flight may be too quick for, and would then cost more. There are no vibrations, which would spread the threshold, and no spin–orbit coupling, which would lower it for a heavy open-shell atom. It isn't the ion energy at which sputtering begins, since an ion passes on only part of its energy, and that has to be turned outwards.", "check_against_measurements": "Three thresholds in r²SCAN were checked against electron-beam damage. A threshold's largest part is the energy to free an atom, which was checked by 24 elements' cohesive energies, without zero-point or spin–orbit terms. In r²SCAN those are a mean of 0.36 eV (6%) off, and the differences between elements 0.51 eV (25%), of which 94% have the right sign. The three thresholds meet the marks that were set beforehand, and those differences miss theirs, of 20%. Neither check has a surface of this sort, so it's unchecked.", "slab": "F₈H₁₆O₅₈Si₂₉, over 145 Å². The slab was cut from a glass that the learned potential PET-MAD-S 1.6 quenched from the melt, and that r²SCAN+rVV10 relaxed to zero stress. Its lower part is held, and the cut bonds there are capped with H or OH. That potential chose which silanols to condense, and annealed the top, and r²SCAN+rVV10 then chose among several forms. This is one patch of 1.5 nm² of one glass, whose sites differ from each other and from other patches'. It has strained small rings, and hollows about 5 Å deep. Its two silanols are a vicinal pair, with no hydrogen bond. One top Si is strongly flattened, and may be unusually reactive. All that, and any count in its name, describes the surface as it was first made. A further search with nothing added, on learned potentials and then in DFT, found a rearranged form, which is the start here. Its energy against the first, in eV a cell, is -2.41 in r²SCAN+rVV10, -2.19 in RPBE and -2.13 in rev-vdW-DF2. Back bonds broken: 4 Si–O. New ones: 4 Si–O. Pairs of tetrahedra that share an edge, which may be unusually reactive: 1, against 0 at first. A real surface needn't have this form. The modified layer is the lowest, in r²SCAN+rVV10 in our DFT code, of those that learned potentials proposed after 9,241 trial structures. A plasma leaves a layer that is less ordered, and often thicker. Its lattice is r²SCAN+rVV10's, from our DFT code. Its free atoms were relaxed in r²SCAN in VASP, to a largest force of 0.04 eV/Å.", "threshold_in_r²SCAN": {"eV": 14.0, "between_eV": [13.65, 14.4], "found": "as the middle of those two kicks, to within 2.7%", "the_O_leaves_just_above_it_as": "OSiF₂(OH)", "ratio_to_the_frozen_removal_energy": 1.85}, "the_kicked_atoms": {"about": "In r²SCAN, before the kick. Bonds are judged by distance, up to 1.25 times the covalent radii's sum, but none is counted between a compound's cations, and only one for an H on a non-metal. Bader's charges scatter by about 0.1 e between like atoms.", "kicked_mass_Da": 99.1, "depth_of_the_O_under_the_highest_atom_Å": 2.54, "bonds_to_the_rest_Å": {"O–Si": [1.61]}, "bonds_within_the_group_Å": {"O–Si": [1.61], "Si–O": [1.6], "Si–F": [1.58, 1.59], "O–H": [1.03]}, "Bader_charges_e": {"the_kicked_O": -1.61, "the_whole_group": -0.83, "mean_of_the_atoms_that_hold_it": {"Si": 3.24}}, "the_slab's_gap_on_these_k_points_eV": 6.5}, "frozen_removal_energy": {"about": "The energy to take the kicked atoms far away with every atom frozen, theirs and the slab's, as single points on the r²SCAN structure. The slab and the free atoms are each neutral, and each the lowest that a few starting spins led to. The other methods start from r²SCAN's electronic states, and only rVV10 has long-range dispersion. Nothing relaxes, so it's more than a desorption energy.", "eV": {"r²SCAN": 7.58, "r²SCAN+rVV10": 7.84, "PBEsol": 7.78, "RPBE": 6.67, "HSE06": 7.45}, "the_methods": "agree that it costs energy", "spread_eV": 1.17, "spread_%_of_r²SCAN's": 15.4, "moments_in_r²SCAN_μB": {"free OSiF₂(OH)": 1, "the slab that is left": 1.0}}, "trials_in_r²SCAN": [{"kick_eV": 10.92, "outcome": "the O turned back", "after_fs": 118, "steps_calculated": 79, "highest_rise_of_the_group's_centre_Å": 2.08, "drift_of_the_total_energy_%_of_the_kick": 2.3}, {"kick_eV": 13.65, "outcome": "the O turned back", "after_fs": 372, "steps_calculated": 341, "highest_rise_of_the_group's_centre_Å": 2.59, "gained_by_changes_of_spin_state_eV": 0.03, "drift_of_the_total_energy_%_of_the_kick": 8.0}, {"kick_eV": 14.4, "outcome": "OSiF₂(OH) leaves", "after_fs": 219, "steps_calculated": 155, "highest_rise_of_the_group's_centre_Å": 4.74, "kinetic_energy_along_the_normal_eV": 0.93, "binding_that_remains_eV": 0.56, "spare_eV": 0.35, "gained_by_changes_of_spin_state_eV": 0.01, "drift_of_the_total_energy_%_of_the_kick": 0.4}, {"kick_eV": 17.06, "outcome": "OSiF₂(OH) leaves", "after_fs": 91, "steps_calculated": 65, "highest_rise_of_the_group's_centre_Å": 3.66, "kinetic_energy_along_the_normal_eV": 5.4, "binding_that_remains_eV": 0.13, "spare_eV": 5.14, "gained_by_changes_of_spin_state_eV": 0.01, "drift_of_the_total_energy_%_of_the_kick": 1.3}], "the_slowest_flight_that_left": {"about": "In r²SCAN, after the kick of 14.4 eV. The rise, the kinetic energy and the pull are along the normal, for the centre of mass of the kicked atoms with any ligands that hung on them, less any that have broken away. Their moment is that within the PAW spheres, which hold only part of it.", "columns": ["fs", "rise_Å", "kinetic_energy_eV", "the_cell's_potential_energy_eV", "pull_back_eV_per_Å", "moment_μB"], "rows": [[10.3, 0.53, 12.23, 1.75, 5.5, 0.0], [20.8, 1.01, 9.51, 3.59, 5.71, 0.0], [34.3, 1.54, 6.46, 6.12, 5.86, 0.0], [49.3, 2.01, 3.76, 8.58, 5.38, 0.0], [71.8, 2.5, 1.7, 10.11, 1.89, 0.42], [101.8, 3.01, 1.34, 9.39, 0.28, 0.79], [134.36, 3.52, 1.24, 8.86, 0.19, 0.65], [166.43, 4.01, 1.07, 9.54, 0.45, 0.15], [203.07, 4.52, 0.97, 9.88, 0.16, 0.58]], "hardest_pull_eV_per_Å": 5.89, "at_a_rise_of_Å": 1.64, "as_OSiF₂(OH)_comes_clear": {"angle_from_the_normal_deg": 29, "kinetic_energy_of_its_sideways_motion_eV": 0.3, "kinetic_energy_of_its_rotation_and_vibration_eV": 0.85, "kinetic_energy_of_the_slab_eV": 2.55, "largest_move_of_an_atom_of_the_slab_Å": 3.88}}, "tests_of_the_method": {"The frozen removal energy in r²SCAN on a shifted 2×2 mesh": {"eV": 7.58, "difference_eV": 0.0, "difference_%": 0.0}}, "structure": {"about": "In Å, with atoms counted from 0.", "cell": [[12.048, 0.0, 0.0], [-0.184, 12.041, 0.0], [0.0, 0.0, 25.4]], "symbols": ["O", "Si", "Si", "Si", "O", "Si", "O", "O", "O", "O", "O", "O", "O", "O", "O", "O", "Si", "Si", "Si", "Si", "Si", "O", "O", "O", "O", "O", "H", "H", "O", "O", "H", "H", "H", "H", "Si", "Si", "O", "O", "O", "O", "O", "Si", "O", "O", "Si", "O", "O", "O", "Si", "O", "Si", "O", "Si", "Si", "Si", "Si", "O", "O", "O", "Si", "O", "O", "O", "O", "Si", "O", "O", "O", "O", "Si", "O", "O", "O", "O", "Si", "O", "Si", "O", "Si", "Si", "O", "Si", "Si", "O", "O", "O", "Si", "O", "O", "O", "O", "O", "O", "F", "H", "F", "H", "F", "H", "F", "H", "F", "F", "H", "H", "H", "F", "F", "H", "H", "H"], "positions": [[8.161, 3.645, 3.092], [6.606, 3.958, 3.436], [6.571, 8.685, 3.449], [0.771, 0.764, 3.654], [7.192, 10.182, 3.744], [9.444, 3.98, 4.027], [5.076, 8.57, 4.086], [7.549, 7.546, 4.092], [5.941, 2.668, 4.148], [2.237, 0.405, 4.21], [6.488, 5.182, 4.481], [9.145, 0.083, 4.704], [11.695, 0.874, 4.784], [9.067, 5.368, 4.81], [3.884, 10.753, 4.875], [9.703, 2.679, 4.951], [7.654, 6.183, 4.968], [7.948, 10.878, 5.0], [10.2, 1.178, 5.301], [4.285, 9.267, 5.312], [3.326, 0.06, 5.346], [8.806, 9.659, 5.647], [2.968, 8.441, 5.835], [6.863, 11.426, 6.101], [5.329, 9.28, 6.562], [2.308, 11.819, 6.685], [5.891, 4.253, 2.189], [6.495, 8.504, 2.0], [0.771, 2.226, 2.933], [0.269, 11.59, 2.618], [10.634, 4.226, 3.212], [2.94, 4.14, 3.884], [1.397, 2.37, 2.221], [11.44, 11.547, 2.236], [2.922, 4.256, 5.343], [5.319, 2.526, 5.633], [4.442, 1.175, 5.644], [2.761, 5.824, 5.678], [4.324, 3.751, 5.978], [1.725, 3.378, 6.022], [7.331, 6.425, 6.531], [2.844, 7.069, 6.68], [6.532, 2.576, 6.685], [10.229, 1.08, 6.924], [9.15, 9.519, 7.264], [4.179, 7.067, 7.611], [10.644, 9.974, 7.668], [11.6, 3.218, 7.497], [1.169, 3.175, 7.536], [9.002, 7.98, 7.717], [6.998, 11.544, 7.72], [8.897, 3.172, 7.859], [5.044, 8.408, 7.935], [7.707, 7.055, 7.962], [10.305, 2.347, 7.955], [7.426, 2.483, 8.022], [1.538, 6.999, 7.652], [7.742, 0.915, 8.264], [8.065, 10.396, 8.107], [2.064, 0.223, 8.164], [1.773, 1.825, 8.204], [0.535, 11.494, 8.517], [6.461, 7.937, 8.529], [1.679, 4.445, 8.411], [11.393, 10.529, 8.99], [5.56, 11.423, 8.428], [4.179, 9.329, 8.961], [8.021, 5.94, 9.077], [3.063, 11.823, 9.189], [1.277, 5.938, 8.838], [6.589, 3.113, 9.237], [0.009, 9.326, 9.866], [10.554, 1.921, 9.479], [10.398, 11.39, 9.911], [4.374, 10.895, 9.381], [11.821, 6.007, 9.408], [5.844, -1.802, 12.078], [9.759, 5.491, 10.995], [10.61, 0.793, 10.64], [8.21, 5.83, 10.684], [2.202, 15.12, 11.334], [6.183, 3.574, 10.728], [0.128, 8.817, 11.378], [4.782, 10.958, 10.939], [5.993, -3.388, 11.907], [12.044, 1.063, 11.386], [11.282, 5.949, 10.935], [-0.475, 7.353, 11.663], [4.722, 4.244, 10.813], [9.213, 12.974, 11.686], [7.94, 7.245, 11.434], [7.254, 4.669, 11.246], [4.127, 6.798, 11.976], [7.313, -1.199, 12.018], [5.063, 7.941, 11.947], [12.132, 4.843, 11.706], [7.075, 7.715, 11.596], [5.242, -1.404, 13.478], [8.518, 12.305, 11.738], [2.222, 6.329, 10.064], [12.147, 0.675, 12.263], [-2.535, 8.978, 10.699], [-0.427, 9.85, 12.432], [1.53, 15.748, 11.633], [4.37, 5.949, 11.547], [3.269, 7.045, 11.605], [1.687, 8.723, 11.696], [6.257, 2.297, 11.661], [1.702, 14.337, 11.06], [3.7, 15.764, 10.929], [8.883, 8.322, 11.059]], "held_atoms": [0, 1, 2, 3, 4, 5, 6, 7, 8, 9, 10, 11, 12, 13, 14, 15, 16, 17, 18, 19, 20, 21, 22, 23, 24, 25, 26, 27, 28, 29, 30, 31, 32, 33], "kicked_atoms": [83, 76, 84, 93, 94, 97], "direction_of_the_kick": [0, 0, 1], "moves_of_over_0.2_Å_by_the_end_of_the_trial_at_14.4_eV": {"O 45": [0.19, -0.03, -0.16], "O 47": [-0.02, 0.17, 0.11], "O 56": [0.19, 0.03, 0.13], "O 61": [0.25, -0.26, 0.09], "Si 64": [0.14, -0.17, -0.04], "O 65": [0.23, -0.01, 0.48], "O 68": [0.12, 0.09, -0.21], "Si 69": [0.18, 0.04, 0.16], "O 70": [-0.03, 0.12, -0.23], "O 71": [-0.02, -0.25, -0.02], "O 73": [0.24, -0.08, -0.06], "Si 74": [-0.04, 0.04, -0.93], "O 75": [0.19, 0.01, 0.2], "Si 76": [-1.18, -0.09, 4.78], "O 77": [0.0, 0.22, 0.07], "Si 78": [0.18, -0.07, -0.08], "O 80": [0.08, 0.09, 0.27], "Si 81": [0.09, -0.11, -0.15], "O 83": [1.01, -1.64, 5.88], "O 84": [-2.43, 0.72, 5.73], "O 87": [0.18, -0.03, 0.2], "O 88": [0.08, -0.2, -0.12], "O 89": [0.23, -0.4, -0.03], "O 90": [-0.36, -0.16, -0.12], "O 91": [0.17, -0.19, -0.11], "O 92": [1.74, 0.84, 1.55], "F 93": [-2.23, 0.76, 5.42], "H 94": [-2.04, 0.64, 5.26], "F 95": [-0.16, -0.09, 0.19], "H 96": [-0.31, -0.52, 0.28], "F 97": [-1.54, 0.08, 2.19], "H 98": [0.36, -0.5, -0.22], "F 99": [0.13, 0.03, 0.19], "H 100": [0.19, -0.17, -0.16], "F 101": [-0.65, 0.38, 0.15], "H 103": [0.38, 0.04, 0.65], "H 104": [1.82, 2.59, 2.18], "H 105": [2.69, 0.18, 2.8], "F 106": [0.04, 0.3, 0.12], "F 107": [0.23, -0.21, -0.31], "H 108": [-0.13, 0.25, 0.32], "H 110": [-0.57, 0.24, -0.05]}}, "run_times": ["r²SCAN relaxation in VASP (111 atoms): 805 s on 32 vCPUs (AMD EPYC).", "single point in VASP (r²SCAN), 6 runs (105 to 111 atoms): 77 to 330 s each on 32 vCPUs (AMD EPYC, Intel Xeon).", "single points of a free atom or molecule in VASP, in several spin states (r²SCAN), 3 runs (6 atoms): 50 to 64 s each on 16 vCPUs (AMD EPYC, Intel Xeon).", "a leg of a r²SCAN trajectory in VASP, 11 runs (111 atoms): 2,739 to 4,813 s each on 32 vCPUs (AMD EPYC, Intel Xeon).", "single points in VASP (r²SCAN, r²SCAN+rVV10, PBEsol, RPBE), 2 runs (105 to 111 atoms): 99 to 204 s each on 32 vCPUs (AMD EPYC).", "single points of a free atom or molecule in VASP, in several spin states (r²SCAN, r²SCAN+rVV10, PBEsol, RPBE) (6 atoms): 99 s on 16 vCPUs (Intel Xeon).", "r²SCAN single point in VASP, with Bader's charges by critic2 (111 atoms): 96 s on 32 vCPUs (Intel Xeon).", "single points in VASP (r²SCAN, HSE06), 2 runs (105 to 111 atoms): 424 to 1,217 s each on 32 vCPUs (AMD EPYC).", "single points of a free atom or molecule in VASP, in several spin states (r²SCAN, HSE06) (6 atoms): 126 s on 16 vCPUs (AMD EPYC)."]}